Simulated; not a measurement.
{"formula": "K2Li2PaS4", "space_group": "C2/m", "property": "refractive index and optical absorption", "method": {"name": "r²SCAN by independent particles, moved to HSE06's gap, without excitons, local fields, phonons or spin–orbit coupling", "program": "dft", "known_error": "We have no test on magnets, and in our tests on 54 other crystals with direct gaps over 1.2 eV, it missed the refractive index measured below the gap by 3% on average."}, "notes": ["Spin–orbit coupling, which is left out, splits a partly filled f shell, and may change the gap and this spectrum markedly.", "The onsets share the error of HSE06's gap. We have no test on such magnets, and in our tests on four magnetic dioxides of actinides HSE06 missed the measured gap by 0.3 eV on average.", "The remaining notes are on the crystal's structure and ground state.", "Few compounds of Pa have been made, so a missing competing phase is likelier than usual.", "A partly filled 5f shell has several states in r²SCAN, and a calculation can end in one that is up to 0.1 eV per atom above the lowest, with another gap and another ranking of the magnetic orders.", "r²SCAN puts the filled 5f levels of protactinium too high and the empty ones too low, so the real gap may be much wider than r²SCAN's.", "With spin–orbit coupling a gap in r²SCAN is usually too narrow, so it needn't be nearer the real one than the gap without.", "r²SCAN can choose the wrong magnetic order, or give one to a crystal that really has none."], "caution": "Some of these results are doubtful; see the notes after them.", "structure": {"cell": {"a": 14.845, "b": 4.113, "c": 7.49, "beta": 110.55}, "sites": [["K", "4i", 0.1391, 0, 0.5638], ["Li", "4i", 0.3168, 0, 0.0108], ["Pa", "2a", 0, 0, 0], ["S", "4i", 0.1965, 0, 0.1688], ["S", "4i", 0.4824, 0, 0.2332]], "relaxed_in": "r²SCAN", "starting_structure": "a calculated one from the Alexandria database"}, "values": {"refractive_index_at_long_wavelengths": 2.01, "electronic_permittivity": 4.06, "refractive_index_at_589_nm": 2.09, "refractive_index_at_589_nm_by_polarisation": {"at 6° from c": 2.02, "nearly perpendicular to the bc plane": 2.11, "along b": 2.13}, "birefringence_at_long_wavelengths": 0.09, "birefringence_at_589_nm": 0.106, "abbe_number": null, "onset_of_direct_absorption_at_1_per_μm_eV": 2.55, "onset_above_band_gap_eV": 0.34, "onset_of_direct_absorption_at_10_per_μm_eV": 4.91, "direct_absorption_at_589_nm_per_μm": 0, "efficiency_of_an_ideal_solar_cell_0.5_μm_thick_by_direct_absorption_percent": 7.5}, "ground_state": {"method": "r²SCAN", "program": "dft", "energy_above_hull_meV_per_atom": 9, "magnetic_order": "antiferromagnetic"}, "notes_on_the_results": {"notes": ["Every transition is moved up by 1.39 eV, which makes the least direct gap 2.22 eV, as in HSE06. That is also its band gap, to within 0.02 eV.", "The transition across r²SCAN's least direct gap is forbidden or nearly so: its Kane energy 2|p|²/m is under 0.01 eV. No transition at that point up to 3.0 eV higher has a mean Kane energy of 1 eV.", "Direct absorption that is under 1 per μm, but can still matter in a thick piece, begins at the least direct gap of 2.22 eV.", "Some polarisation reaches 1 per μm at 2.48 eV, and at 3.17 eV all of them do, a spread of 0.69 eV. The first polarisation lies at 6° from a and the last at 7° from b, 84° apart. In between, the strongest absorption falls back to 0.22 per μm, at 2.84 eV.", "Up to 9 eV, the mean ε₂, smoothed by 0.1 eV, has peaks of 0.36 at 3.4 eV, 4.5 at 5.7 eV and 5.6 at 6.7 eV.", "The mean index rises by 0.0728 from 656 to 486 nm, for an Abbe number of 15.0, which doesn't count, since the crystal absorbs at or near those wavelengths.", "Sunlight (AM1.5G) offers 10.4 mA/cm² above the band gap of 2.21 eV, of which a film 500 nm thick on a mirror, with no reflection at its front, absorbs 4.3. With only the radiative loss of a perfect absorber with that gap, a film's efficiency would be 7.5%. That is as uncertain as the absorption near the edge.", "The shift exceeds the gap that it corrects, so the strength of the absorption near the edge is uncertain. Where that absorption is strong, the index is uncertain too, even at long wavelengths. In a magnet one shift for all transitions is crude, and those within an ion's own shell, which colour many such crystals, are missing. With Pa, spin–orbit coupling could lower the edge by anything from almost nothing to about 1.2 eV, and no value from this spectrum is corrected for that. If p, d or f levels of Pa form a band edge, spin–orbit coupling mixes them, which can brighten a weak or forbidden transition, though not one that parity forbids, and can shrink the spread between polarisations. r²SCAN misplaces the f levels of Pa, so the transitions from or to them are unreliable.", "The remaining notes are on the crystal's structure and ground state.", "The ground state's moments on protactinium are the spins alone, without the orbital moments that spin–orbit coupling brings. The real moments on protactinium, and their order, may be quite different, or they may vanish."]}, "run_times": {"this_property": ["HSE06 single point with band energies, 2 runs (18 atoms, 3×3×3 k-mesh, bands at 10 k-points, spin-polarised): 5.7 to 10 min each on 32 vCPUs (Intel Xeon).", "PBEsol+U single point, 2 runs (18 atoms, 8 k-points, spin-polarised): 14 s to 2.7 min each on 4 vCPUs (Intel Xeon).", "PBEsol+U search for the lowest filling of the orbitals (18 atoms, 8 k-points, spin-polarised, light settings): 3.9 min on 4 vCPUs (Intel Xeon).", "r²SCAN single point with independent-particle optics, 2 runs (18 atoms, 120 k-points, spin-polarised): 67 s (1 k-point for the optics, 51 empty bands) and 38 min (103 empty bands, k·p interpolation between the k-points) on 16 vCPUs (Intel Xeon).", "Together these used 19 vCPU-hours."]}}